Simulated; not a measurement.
{"formula": "Cu2Ni3Se8", "space_group": "C2/m", "property": "electric field gradients and quadrupole couplings", "method": {"name": "r²SCAN", "program": "our DFT code", "known_error": "In our tests on 74 crystals, 83 quadrupole couplings of various elements lay typically 10% from the measured ones, and within 25% four times in five, though small ones can be far off."}, "notes": ["The gradients are for atoms at rest. Vzz is the tensor's principal value of largest size. A coupling is the size of eQVzz/h, for the isotope's tabulated quadrupole moment Q (Stone, IAEA, INDC(NDS)-0833, 2021). A site's number counts its element's sites in the structure's order."], "caution": "Some of these results are doubtful; see the notes after them.", "structure": {"cell": {"a": 10.772, "b": 7.017, "c": 6.489, "beta": 100.74}, "sites": [["Cu", "4i", 0.2961, 0, 0.9217], ["Ni", "2a", 0, 0, 0], ["Ni", "4h", 0, 0.2473, 0.5], ["Se", "4i", 0.1145, 0, 0.3639], ["Se", "4i", 0.3747, 0, 0.5949], ["Se", "8j", 0.1204, 0.2336, 0.8548]], "relaxed_in": "r²SCAN", "starting_structure": "a calculated one from the Alexandria database"}, "values": {"sites": {"Cu": {"Vzz_1e21_V_per_m2": -3.54, "asymmetry": 0.11, "Vzz_axis": "towards a neighbouring Se", "isotope": "63Cu", "quadrupole_coupling_size_MHz": 18.8, "highest_NQR_line_MHz": 9.43}, "Ni1": {"Vzz_1e21_V_per_m2": -2.34, "asymmetry": 0.35, "isotope": "61Ni", "quadrupole_coupling_size_MHz": 9.17, "highest_NQR_line_MHz": 4.68}, "Ni2": {"Vzz_1e21_V_per_m2": -0.94, "asymmetry": 0.34, "isotope": "61Ni", "quadrupole_coupling_size_MHz": 3.69, "highest_NQR_line_MHz": 1.88}, "Se1": {"Vzz_1e21_V_per_m2": 18.9, "asymmetry": 0.03}, "Se2": {"Vzz_1e21_V_per_m2": -15.6, "asymmetry": 0.99}, "Se3": {"Vzz_1e21_V_per_m2": -14.9, "asymmetry": 0.78}}}, "ground_state": {"method": "r²SCAN", "program": "our DFT code", "energy_above_hull_meV_per_atom": 44, "magnetic_order": "none"}, "notes_on_the_results": {"notes": ["By Löwdin's projections, Cu's d orbitals hold 9.65 electrons, and dxy + dx²−y² − (dxz + dyz)/2 − dz² is −0.12, with z along the axis of Vzz. These counts move charge from anions to cations, so they compare only between sites with like neighbours, and to about 0.03 electron. A positive imbalance makes Vzz more positive, but uneven p orbitals, which aren't counted, often outweigh it.", "The gradient at Ni1 and Ni2 is less sure than the known error says. In our repeats of gradients over 0.3 × 10²¹ V/m² that passed our other checks, our DFT code's and VASP's sizes differed by over a quarter at 17 of 48 sites of Ni and 12 of 44 of Ir, against 4% of all others.", "At Ni1, Ni2, Se1, Se2 and Se3, a coarser mesh of k-points may change the gradient by up to a quarter, or by 0.04 × 10²¹ V/m² where it is small.", "Where the asymmetry is near 1, Vzz's sign and axis say little."]}, "run_times": {"this_property": ["Our DFT code, r²SCAN single point with electric field gradients, 2 runs (13 atoms): 21 s (392 k-points) and 33 s (800 k-points) on 16 vCPUs (AMD EPYC).", "Our DFT code, r²SCAN single point (13 atoms, 392 k-points): 35 s on 16 vCPUs (AMD EPYC).", "Together these used 24 vCPU-minutes."]}}